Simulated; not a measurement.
{"formula": "Pb", "space_group": "Fm-3m", "property": "sound speeds, the Debye temperature, and rough estimates of the thermal conductivity", "method": {"name": "Christoffel's equation for sound, starting from the crystal as relaxed in optB86b-vdW", "program": "VASP 6.6.1", "run_in": "optB86b-vdW", "by_quantity": ["Debye temperature, longitudinal speed of sound, transverse speed of sound: optB86b-vdW, from the elastic constants"], "in_general": "The elastic constants, from strained cells in the ground state's own method, give the speeds and the Debye temperature. Cahill's model gives the conductivity of a glass, and Slack's formula a rough one for the crystal, with no scattering calculated and the anharmonicity guessed from Poisson's ratio. In our test on 51 measured crystals, with r²SCAN's elastic constants, Slack's was typically off by a factor of 2.6, either way. The ground state's own program gives the stresses. Our own scripts fit the elastic constants to them, and apply the published formulas."}, "structure": {"cell": {"a": 4.979}, "sites": [["Pb", "4a", 0, 0, 0]], "relaxed_in": "optB86b-vdW", "starting_structure": "a measured one from the Crystallography Open Database"}, "values": {"longitudinal_sound_speed_of_a_polycrystal_in_km/s": 2.34, "shear_sound_speed_of_a_polycrystal_in_km/s": 1.05, "Debye_mean_of_the_sound_speeds_in_km/s": 1.16, "highest_sound_speed_in_any_direction_in_km/s": 2.52, "lowest_sound_speed_in_any_direction_in_km/s": 0.74, "acoustic_impedance_of_a_polycrystal_in_MRayl": 26.1, "Debye_temperature_from_the_elastic_constants_in_K": 111, "least_lattice_thermal_conductivity_at_300_K_by_Cahill's_model_in_W/(m_K)": 0.25, "lattice_thermal_conductivity_at_300_K_by_Slack's_formula_in_W/(m_K)": null}, "notes_on_the_results": {"notes": ["Sound, from the elastic constants by VASP's optB86b-vdW: in a polycrystal 2.34 km/s lengthwise and 1.05 in shear, from a bulk modulus of 44.7 GPa, a shear modulus of 12.3 GPa and a density of 11.15 g/cm³. Its acoustic impedance is 26.1 MRayl.", "The three waves' speeds in km/s are 2.18, 1.33 and 1.33 along a. Over all directions they range from 0.74 to 2.52.", "Debye temperature: 111 K, from a mean speed of 1.16 km/s, which is over the single crystal's directions and weights the slowest waves most.", "Cahill's model gives 0.25 W/(m K) at 300 K for the conductivity that its lattice would have as a glass, which is roughly the least that it could have.", "In optB86b-vdW it is a metal, whose electrons carry and scatter heat, so Slack's estimate is left out."]}, "run_times": {"this_calculation": ["The learned potential PET-OMat, finite-difference Hessian to precondition DFT's relaxation, 2 runs (1 atom): 1 s each on 4 vCPUs (AMD EPYC).", "VASP, optB86b-vdW relaxation in a fixed cell for the elastic constants, 2 runs (1 atom, 23×23×23 k-mesh, 1 step): 77 to 90 s each on 16 vCPUs (AMD EPYC).", "Together these used 45 vCPU-minutes."]}}